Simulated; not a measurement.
{"formula": "ScCuZn", "space_group": "P-6m2", "property": "Bader charges", "method": {"name": "r²SCAN, with Bader's analysis of the density", "program": "our DFT code", "known_error": "In our tests on over 100 crystals, our DFT code's and VASP's mean charges of an element differed by 0.01 e in the median, and by about 0.3 e at most, in perchlorates, where our DFT code's match a calculation with all the electrons."}, "notes": ["A Bader charge is not an oxidation state: in a salt it's usually smaller, and in an alloy it also counts how the atoms share the space.", "Our own script averages the atoms' charges, and gives any maximum of the density on a bond between two like atoms of a non-metal or metalloid to those atoms.", "Electrons between the atoms, as in an electride, count as an atom's unless the density has a maximum there."], "structure": {"cell": {"a": 4.264, "c": 3.08}, "sites": [["Sc", "1a", 0, 0, 0], ["Cu", "1d", "1/3", "2/3", 0.5], ["Zn", "1f", "2/3", "1/3", 0.5]], "relaxed_in": "r²SCAN", "starting_structure": "a calculated one from the Alexandria database"}, "values": {"mean_charges_e": {"Sc": 1.55, "Cu": -0.87, "Zn": -0.68}, "mean_basin_volumes_Å3": {"Sc": 11.4, "Cu": 18.5, "Zn": 18.5}}, "ground_state": {"method": "r²SCAN", "program": "our DFT code", "energy_above_hull_meV_per_atom": 34, "magnetic_order": "none"}, "notes_on_the_results": {"notes": ["The remaining notes are on the crystal's structure and ground state.", "The crystal lies 34 meV per atom above another structure of this formula, one from OQMD in space group P-62m."]}, "run_times": {"this_property": ["Our DFT code, r²SCAN single point with Bader charges (3 atoms, 5,376 k-points): 33 s on 4 vCPUs (Intel Xeon)."]}}